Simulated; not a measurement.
{"formula": "Sr2LaAu3", "space_group": "Cmmm", "property": "Mössbauer parameters", "of": {"nucleus": "197Au"}, "method": {"name": "r²SCAN", "program": "dft", "known_error": "Those of linear gold(I) were 11 to 38% too small, and those of square-planar gold(III) up to 1.9 mm/s off, most of all where the measured one is near zero."}, "notes": ["Spin–orbit coupling is left out, which can move the gradients at and beside Au. In our tests it moved some heavy elements' by next to nothing, and Bi's in Bi₂Se₃ by over half.", "The line was fitted to shifts from −1.47 to +2.45 mm/s, so one outside that range may be further off."], "caution": "Some of these results are doubtful; see the notes after them.", "values": {"sites": {"Au1": {"isomer_shift_mm_per_s": null, "quadrupole_splitting_mm_per_s": -0.28}, "Au2": {"isomer_shift_mm_per_s": null, "quadrupole_splitting_mm_per_s": -0.27}}}, "structure": {"cell": {"a": 5.362, "b": 16.165, "c": 7.606}, "sites": [["Sr", "2a", 0, 0, 0], ["Sr", "2d", 0, 0, 0.5], ["Sr", "4i", 0, 0.333, 0], ["La", "4j", 0, 0.3369, 0.5], ["Au", "4l", 0, 0.5, 0.2563], ["Au", "8n", 0, 0.1737, 0.2738]], "relaxed_in": "r²SCAN", "starting_structure": "a calculated one from the Alexandria database"}, "ground_state": {"method": "r²SCAN", "program": "dft", "energy_above_hull_meV_per_atom": 44, "magnetic_order": "none"}, "notes_on_the_results": {"notes": ["The parameters are for atoms at rest. Velocities are for the γ ray of 77.3 keV. The splitting has the sign of eQVzz, for the ground level's tabulated quadrupole moment Q of +547 mb (Stone, IAEA, INDC(NDS)-0833, 2021). A site's number counts its element's sites in the structure's order.", "At Au1 the isomer shift comes out as +7.13 mm/s.", "At Au1, a coarser mesh of k-points changes the quadrupole splitting by 0.11 mm/s.", "So its gradient, in 10²¹ V/m², isn't given as a value: Vzz = −2.64 along c and η = 0.07.", "At Au2 the isomer shift comes out as +6.78 mm/s.", "At Au2, a coarser mesh of k-points changes the quadrupole splitting by 0.11 mm/s.", "So its gradient, in 10²¹ V/m², isn't given as a value: Vzz = −2.41 at 80° to its shortest bond (to La) and η = 0.47.", "By Löwdin's projections in the DFT code, Au1's d orbitals hold 9.67 electrons, and dxy + dx²−y² − (dxz + dyz)/2 − dz² is 0.00, with z along the axis of Vzz; Au2's d orbitals hold 9.65 electrons, and dxy + dx²−y² − (dxz + dyz)/2 − dz² is −0.01, with z along the axis of Vzz. These counts move charge from anions to cations, so they compare only between sites with like neighbours, and to about 0.03 electron. A positive imbalance makes Vzz more positive, but uneven p orbitals, which aren't counted, often outweigh it.", "The isomer shift is against a source in Pt, from the density at the nucleus by a straight line that is fitted to the measured shifts of 12 sites. It misses those by nearly a fifth of their range, so the shift isn't given as a value."]}, "run_times": {"this_property": ["r²SCAN single point with electric field gradients (12 atoms, 560 k-points): 1.8 min on 4 vCPUs (Intel Xeon).", "r²SCAN single point with electric field gradients on a coarser k-mesh as a check (12 atoms, 270 k-points): 43 s on 4 vCPUs (Intel Xeon).", "r²SCAN single point (12 atoms, 270 k-points): 18 s on 16 vCPUs (AMD EPYC).", "Together these used 15 vCPU-minutes."]}}